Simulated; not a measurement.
{"series": "On amorphous HfO₂ with 6.7 F per nm², one Hf atom takes one OCH₃ after another", "what_changes": "their number", "about": "These values are gathered from the members' own records, and the series may have further members that aren't given here. A pair of members is compared in the methods that have both. The methods disagree on it if two put it in opposite orders, each by more than any stated margin, and it's otherwise too close to tell if one is within that margin. Signs are counted likewise. A percentage is null where the mean size is within the margin. Agreement between methods doesn't show that they're right.", "quantities": [{"quantity": "the energy to take up the last ligand from its acid, in eV", "methods_and_checks": ["A model of a step in thermal atomic layer etching. Materials and reagents are varied systematically, so this pair needn't be a known or workable etch. Each value is the energy of its equation's right side less the left, so a large positive one is a very unfavourable step. What isn't in square brackets is a gas. Each gas is the one written molecule, though some would condense or form dimers, as those of Al and Ga do strongly. Plane-wave PAW DFT, with no zero-point terms. Learned potentials proposed the structures, r²SCAN+rVV10 converged them, and any other method is a single point on those. RPBE has no dispersion term, so can put a state that dispersion binds, as it does a large adsorbed molecule, far too high. This sort missed our check against the temperatures at which chlorosilanes and TiCl₄ begin to etch fluoride powders, which tests only an order. Over 17 cases, the energy of an atom's whole removal from one flat face in r²SCAN+rVV10 put 28 of 38 like pairs (74%) in the measured order, where the mark was 75% and chance gives 50%. Those cases rest on seven slabs, and no other ligand or sort of surface was tested. With two or more ligands on the atom, one search alone can miss a far lower form. "], "members": [{"member": "1", "note": "[surface] + CH₃OH → [Hf with 1 OCH₃] + HF. It starts from a rebuilt surface, 0.21 eV below the prepared one in r²SCAN+rVV10, in which the Hf atom has 5 F and 1 O as neighbours. An O and an F beside that atom have traded sites. The whole face can rebuild to a lower form. Its own record lists a doubt.", "r²SCAN+rVV10": 0.04, "HSE06-D3(BJ)": -0.03, "rev-vdW-DF2": 0.01, "RPBE": 0.28, "ωB97M-V": -0.01}, {"member": "2", "note": "[Hf with 1 OCH₃] + CH₃OH → [Hf with 2 OCH₃] + HF. It starts from a rebuilt surface, 0.21 eV below the prepared one in r²SCAN+rVV10, in which the Hf atom has 5 F and 1 O as neighbours. An O and an F beside that atom have traded sites. The whole face can rebuild to a lower form. Its own record lists a doubt.", "r²SCAN+rVV10": 0.18, "HSE06-D3(BJ)": 0.14, "rev-vdW-DF2": 0.18, "RPBE": 0.55, "ωB97M-V": 0.13}, {"member": "3", "note": "[Hf with 2 OCH₃] + CH₃OH → [Hf with 3 OCH₃] + HF. It starts from a rebuilt surface, 0.21 eV below the prepared one in r²SCAN+rVV10, in which the Hf atom has 5 F and 1 O as neighbours. An O and an F beside that atom have traded sites. The whole face can rebuild to a lower form. Its own record lists a doubt.", "r²SCAN+rVV10": 0.22, "HSE06-D3(BJ)": 0.16, "rev-vdW-DF2": 0.17, "RPBE": 0.55, "ωB97M-V": 0.16}, {"member": "4", "note": "[Hf with 3 OCH₃] + CH₃OH → [Hf with 4 OCH₃] + HF. It starts from a rebuilt surface, 0.21 eV below the prepared one in r²SCAN+rVV10, in which the Hf atom has 5 F and 1 O as neighbours. An O and an F beside that atom have traded sites. The whole face can rebuild to a lower form. Its own record lists a doubt.", "r²SCAN+rVV10": 0.54, "HSE06-D3(BJ)": 0.47, "rev-vdW-DF2": 0.48, "RPBE": 0.66, "ωB97M-V": 0.5}], "agreement": {"margin": 0.03, "all methods but RPBE": {"on_each_member's_sign": {"agree": 3, "disagree": 0, "too_close_to_tell": 1}, "on_each_pair's_order": {"agree": 5, "disagree": 0, "too_close_to_tell": 1}}, "all methods": {"on_each_member's_sign": {"agree": 3, "disagree": 0, "too_close_to_tell": 1}, "on_each_pair's_order": {"agree": 5, "disagree": 0, "too_close_to_tell": 1}}, "HSE06-D3(BJ) against r²SCAN+rVV10": {"on_each_member's_sign": {"agree": 3, "disagree": 0, "too_close_to_tell": 1}, "on_each_pair's_order": {"agree": 5, "disagree": 0, "too_close_to_tell": 1}, "mean_difference": -0.06, "mean_absolute_difference_as_percent_of_the_mean_size": 24.5, "mean_absolute_difference_in_changes_between_members_as_percent_of_their_mean_size": 6.5}, "rev-vdW-DF2 against r²SCAN+rVV10": {"on_each_member's_sign": {"agree": 3, "disagree": 0, "too_close_to_tell": 1}, "on_each_pair's_order": {"agree": 5, "disagree": 0, "too_close_to_tell": 1}, "mean_difference": -0.035, "mean_absolute_difference_as_percent_of_the_mean_size": 14.3, "mean_absolute_difference_in_changes_between_members_as_percent_of_their_mean_size": 13.0}, "ωB97M-V against r²SCAN+rVV10": {"on_each_member's_sign": {"agree": 3, "disagree": 0, "too_close_to_tell": 1}, "on_each_pair's_order": {"agree": 5, "disagree": 0, "too_close_to_tell": 1}, "mean_difference": -0.05, "mean_absolute_difference_as_percent_of_the_mean_size": 20.4, "mean_absolute_difference_in_changes_between_members_as_percent_of_their_mean_size": 3.9}, "RPBE against r²SCAN+rVV10": {"on_each_member's_sign": {"agree": 4, "disagree": 0}, "on_each_pair's_order": {"agree": 5, "disagree": 0, "too_close_to_tell": 1}, "mean_difference": 0.265, "mean_absolute_difference_as_percent_of_the_mean_size": 108.2, "mean_absolute_difference_in_changes_between_members_as_percent_of_their_mean_size": 54.5}}}, {"quantity": "the energy for the atom to leave with its ligands, in eV", "methods_and_checks": ["A model of a step in thermal atomic layer etching. Materials and reagents are varied systematically, so this pair needn't be a known or workable etch. Each value is the energy of its equation's right side less the left, so a large positive one is a very unfavourable step. What isn't in square brackets is a gas. Each gas is the one written molecule, though some would condense or form dimers, as those of Al and Ga do strongly. Plane-wave PAW DFT, with no zero-point terms. Learned potentials proposed the structures, r²SCAN+rVV10 converged them, and any other method is a single point on those. RPBE has no dispersion term, so can put a state that dispersion binds, as it does a large adsorbed molecule, far too high. This sort missed our check against the temperatures at which chlorosilanes and TiCl₄ begin to etch fluoride powders, which tests only an order. Over 17 cases, the energy of an atom's whole removal from one flat face in r²SCAN+rVV10 put 28 of 38 like pairs (74%) in the measured order, where the mark was 75% and chance gives 50%. Those cases rest on seven slabs, and no other ligand or sort of surface was tested. With two or more ligands on the atom, one search alone can miss a far lower form. "], "members": [{"member": "1", "note": "[Hf with 1 OCH₃] → [vacancy] + HfF₃(OCH₃). It starts from a rebuilt surface, 0.21 eV below the prepared one in r²SCAN+rVV10, in which the Hf atom has 5 F and 1 O as neighbours. An O and an F beside that atom have traded sites. Around the vacancy, 1 of the surface's own O has changed site. That state's energy includes this, on which the methods can differ much. The whole face can rebuild to a lower form. Its own record lists a doubt.", "r²SCAN+rVV10": 4.85, "HSE06-D3(BJ)": 4.61, "rev-vdW-DF2": 3.96, "RPBE": 2.11, "ωB97M-V": 5.0}, {"member": "2", "note": "[Hf with 2 OCH₃] → [vacancy] + HfF₂(OCH₃)₂. It starts from a rebuilt surface, 0.21 eV below the prepared one in r²SCAN+rVV10, in which the Hf atom has 5 F and 1 O as neighbours. An O and an F beside that atom have traded sites. Around the vacancy, 1 of the surface's own O has changed site. That state's energy includes this, on which the methods can differ much. The whole face can rebuild to a lower form. Its own record lists a doubt.", "r²SCAN+rVV10": 5.12, "HSE06-D3(BJ)": 4.87, "rev-vdW-DF2": 4.2, "RPBE": 2.06, "ωB97M-V": 5.3}, {"member": "3", "note": "[Hf with 3 OCH₃] → [vacancy] + HfF(OCH₃)₃. It starts from a rebuilt surface, 0.21 eV below the prepared one in r²SCAN+rVV10, in which the Hf atom has 5 F and 1 O as neighbours. An O and an F beside that atom have traded sites. Around the vacancy, 1 of the surface's own O has changed site. That state's energy includes this, on which the methods can differ much. The whole face can rebuild to a lower form. Its own record lists a doubt.", "r²SCAN+rVV10": 5.41, "HSE06-D3(BJ)": 5.17, "rev-vdW-DF2": 4.51, "RPBE": 2.07, "ωB97M-V": 5.62}, {"member": "4", "note": "[Hf with 4 OCH₃] → [vacancy] + Hf(OCH₃)₄. It starts from a rebuilt surface, 0.21 eV below the prepared one in r²SCAN+rVV10, in which the Hf atom has 5 F and 1 O as neighbours. An O and an F beside that atom have traded sites. Around the vacancy, 1 of the surface's own O has changed site. That state's energy includes this, on which the methods can differ much. The whole face can rebuild to a lower form. Its own record lists a doubt.", "r²SCAN+rVV10": 5.44, "HSE06-D3(BJ)": 5.22, "rev-vdW-DF2": 4.57, "RPBE": 2.03, "ωB97M-V": 5.67}], "agreement": {"margin": 0.03, "all methods but RPBE": {"on_each_member's_sign": {"agree": 4, "disagree": 0}, "on_each_pair's_order": {"agree": 5, "disagree": 0, "too_close_to_tell": 1}}, "all methods": {"on_each_member's_sign": {"agree": 4, "disagree": 0}, "on_each_pair's_order": {"agree": 0, "disagree": 4, "too_close_to_tell": 2}}, "HSE06-D3(BJ) against r²SCAN+rVV10": {"on_each_member's_sign": {"agree": 4, "disagree": 0}, "on_each_pair's_order": {"agree": 5, "disagree": 0, "too_close_to_tell": 1}, "mean_difference": -0.238, "mean_absolute_difference_as_percent_of_the_mean_size": 4.6, "mean_absolute_difference_in_changes_between_members_as_percent_of_their_mean_size": 4.4}, "rev-vdW-DF2 against r²SCAN+rVV10": {"on_each_member's_sign": {"agree": 4, "disagree": 0}, "on_each_pair's_order": {"agree": 5, "disagree": 0, "too_close_to_tell": 1}, "mean_difference": -0.895, "mean_absolute_difference_as_percent_of_the_mean_size": 17.2, "mean_absolute_difference_in_changes_between_members_as_percent_of_their_mean_size": 7.8}, "ωB97M-V against r²SCAN+rVV10": {"on_each_member's_sign": {"agree": 4, "disagree": 0}, "on_each_pair's_order": {"agree": 5, "disagree": 0, "too_close_to_tell": 1}, "mean_difference": 0.192, "mean_absolute_difference_as_percent_of_the_mean_size": 3.7, "mean_absolute_difference_in_changes_between_members_as_percent_of_their_mean_size": 13.1}, "RPBE against r²SCAN+rVV10": {"on_each_member's_sign": {"agree": 4, "disagree": 0}, "on_each_pair's_order": {"agree": 0, "disagree": 3, "too_close_to_tell": 3}, "mean_difference": -3.14, "mean_absolute_difference_as_percent_of_the_mean_size": 60.3, "mean_absolute_difference_in_changes_between_members_as_percent_of_their_mean_size": 111.2}}}, {"quantity": "the energy of the whole removal from this site, in eV", "methods_and_checks": ["A model of a step in thermal atomic layer etching. Materials and reagents are varied systematically, so this pair needn't be a known or workable etch. Each value is the energy of its equation's right side less the left, so a large positive one is a very unfavourable step. What isn't in square brackets is a gas. Each gas is the one written molecule, though some would condense or form dimers, as those of Al and Ga do strongly. Plane-wave PAW DFT, with no zero-point terms. Learned potentials proposed the structures, r²SCAN+rVV10 converged them, and any other method is a single point on those. RPBE has no dispersion term, so can put a state that dispersion binds, as it does a large adsorbed molecule, far too high. This sort missed our check against the temperatures at which chlorosilanes and TiCl₄ begin to etch fluoride powders, which tests only an order. Over 17 cases, the energy of an atom's whole removal from one flat face in r²SCAN+rVV10 put 28 of 38 like pairs (74%) in the measured order, where the mark was 75% and chance gives 50%. Those cases rest on seven slabs, and no other ligand or sort of surface was tested. With two or more ligands on the atom, one search alone can miss a far lower form. "], "members": [{"member": "1", "note": "[surface] + CH₃OH → [vacancy] + HfF₃(OCH₃) + HF. It starts from a rebuilt surface, 0.21 eV below the prepared one in r²SCAN+rVV10, in which the Hf atom has 5 F and 1 O as neighbours. An O and an F beside that atom have traded sites. Around the vacancy, 1 of the surface's own O has changed site. That state's energy includes this, on which the methods can differ much. The whole face can rebuild to a lower form. Its own record lists a doubt.", "r²SCAN+rVV10": 4.89, "HSE06-D3(BJ)": 4.58, "rev-vdW-DF2": 3.97, "RPBE": 2.39, "ωB97M-V": 4.99}, {"member": "2", "note": "[surface] + 2 CH₃OH → [vacancy] + HfF₂(OCH₃)₂ + 2 HF. It starts from a rebuilt surface, 0.21 eV below the prepared one in r²SCAN+rVV10, in which the Hf atom has 5 F and 1 O as neighbours. An O and an F beside that atom have traded sites. Around the vacancy, 1 of the surface's own O has changed site. That state's energy includes this, on which the methods can differ much. The whole face can rebuild to a lower form. Its own record lists a doubt.", "r²SCAN+rVV10": 5.33, "HSE06-D3(BJ)": 4.98, "rev-vdW-DF2": 4.38, "RPBE": 2.88, "ωB97M-V": 5.41}, {"member": "3", "note": "[surface] + 3 CH₃OH → [vacancy] + HfF(OCH₃)₃ + 3 HF. It starts from a rebuilt surface, 0.21 eV below the prepared one in r²SCAN+rVV10, in which the Hf atom has 5 F and 1 O as neighbours. An O and an F beside that atom have traded sites. Around the vacancy, 1 of the surface's own O has changed site. That state's energy includes this, on which the methods can differ much. The whole face can rebuild to a lower form. Its own record lists a doubt.", "r²SCAN+rVV10": 5.84, "HSE06-D3(BJ)": 5.44, "rev-vdW-DF2": 4.87, "RPBE": 3.45, "ωB97M-V": 5.9}, {"member": "4", "note": "[surface] + 4 CH₃OH → [vacancy] + Hf(OCH₃)₄ + 4 HF. It starts from a rebuilt surface, 0.21 eV below the prepared one in r²SCAN+rVV10, in which the Hf atom has 5 F and 1 O as neighbours. An O and an F beside that atom have traded sites. Around the vacancy, 1 of the surface's own O has changed site. That state's energy includes this, on which the methods can differ much. The whole face can rebuild to a lower form. Its own record lists a doubt.", "r²SCAN+rVV10": 6.41, "HSE06-D3(BJ)": 5.97, "rev-vdW-DF2": 5.41, "RPBE": 4.07, "ωB97M-V": 6.44}], "agreement": {"margin": 0.03, "all methods but RPBE": {"on_each_member's_sign": {"agree": 4, "disagree": 0}, "on_each_pair's_order": {"agree": 6, "disagree": 0}}, "all methods": {"on_each_member's_sign": {"agree": 4, "disagree": 0}, "on_each_pair's_order": {"agree": 6, "disagree": 0}}, "HSE06-D3(BJ) against r²SCAN+rVV10": {"on_each_member's_sign": {"agree": 4, "disagree": 0}, "on_each_pair's_order": {"agree": 6, "disagree": 0}, "mean_difference": -0.375, "mean_absolute_difference_as_percent_of_the_mean_size": 6.7, "mean_absolute_difference_in_changes_between_members_as_percent_of_their_mean_size": 8.7}, "rev-vdW-DF2 against r²SCAN+rVV10": {"on_each_member's_sign": {"agree": 4, "disagree": 0}, "on_each_pair's_order": {"agree": 6, "disagree": 0}, "mean_difference": -0.96, "mean_absolute_difference_as_percent_of_the_mean_size": 17.1, "mean_absolute_difference_in_changes_between_members_as_percent_of_their_mean_size": 5.1}, "ωB97M-V against r²SCAN+rVV10": {"on_each_member's_sign": {"agree": 4, "disagree": 0}, "on_each_pair's_order": {"agree": 6, "disagree": 0}, "mean_difference": 0.0675, "mean_absolute_difference_as_percent_of_the_mean_size": 1.2, "mean_absolute_difference_in_changes_between_members_as_percent_of_their_mean_size": 4.5}, "RPBE against r²SCAN+rVV10": {"on_each_member's_sign": {"agree": 4, "disagree": 0}, "on_each_pair's_order": {"agree": 6, "disagree": 0}, "mean_difference": -2.42, "mean_absolute_difference_as_percent_of_the_mean_size": 43.1, "mean_absolute_difference_in_changes_between_members_as_percent_of_their_mean_size": 10.7}}}, {"quantity": "the energy to take up the last ligand from another reagent, in eV", "methods_and_checks": ["A model of a step in thermal atomic layer etching. Materials and reagents are varied systematically, so this pair needn't be a known or workable etch. Each value is the energy of its equation's right side less the left, so a large positive one is a very unfavourable step. What isn't in square brackets is a gas. Each gas is the one written molecule, though some would condense or form dimers, as those of Al and Ga do strongly. Plane-wave PAW DFT, with no zero-point terms. Learned potentials proposed the structures, r²SCAN+rVV10 converged them, and any other method is a single point on those. RPBE has no dispersion term, so can put a state that dispersion binds, as it does a large adsorbed molecule, far too high. This sort missed our check against the temperatures at which chlorosilanes and TiCl₄ begin to etch fluoride powders, which tests only an order. Over 17 cases, the energy of an atom's whole removal from one flat face in r²SCAN+rVV10 put 28 of 38 like pairs (74%) in the measured order, where the mark was 75% and chance gives 50%. Those cases rest on seven slabs, and no other ligand or sort of surface was tested. With two or more ligands on the atom, one search alone can miss a far lower form. "], "members": [{"member": "1", "note": "[surface] + Si(CH₃)₃(OCH₃) → [Hf with 1 OCH₃] + SiF(CH₃)₃. It starts from a rebuilt surface, 0.21 eV below the prepared one in r²SCAN+rVV10, in which the Hf atom has 5 F and 1 O as neighbours. An O and an F beside that atom have traded sites. The whole face can rebuild to a lower form. Its own record lists a doubt.", "r²SCAN+rVV10": -0.51, "HSE06-D3(BJ)": -0.53, "rev-vdW-DF2": -0.49, "RPBE": -0.34, "ωB97M-V": -0.53}, {"member": "2", "note": "[Hf with 1 OCH₃] + Si(CH₃)₃(OCH₃) → [Hf with 2 OCH₃] + SiF(CH₃)₃. It starts from a rebuilt surface, 0.21 eV below the prepared one in r²SCAN+rVV10, in which the Hf atom has 5 F and 1 O as neighbours. An O and an F beside that atom have traded sites. The whole face can rebuild to a lower form. Its own record lists a doubt.", "r²SCAN+rVV10": -0.37, "HSE06-D3(BJ)": -0.37, "rev-vdW-DF2": -0.33, "RPBE": -0.07, "ωB97M-V": -0.39}, {"member": "3", "note": "[Hf with 2 OCH₃] + Si(CH₃)₃(OCH₃) → [Hf with 3 OCH₃] + SiF(CH₃)₃. It starts from a rebuilt surface, 0.21 eV below the prepared one in r²SCAN+rVV10, in which the Hf atom has 5 F and 1 O as neighbours. An O and an F beside that atom have traded sites. The whole face can rebuild to a lower form. Its own record lists a doubt.", "r²SCAN+rVV10": -0.33, "HSE06-D3(BJ)": -0.35, "rev-vdW-DF2": -0.33, "RPBE": -0.06, "ωB97M-V": -0.36}, {"member": "4", "note": "[Hf with 3 OCH₃] + Si(CH₃)₃(OCH₃) → [Hf with 4 OCH₃] + SiF(CH₃)₃. It starts from a rebuilt surface, 0.21 eV below the prepared one in r²SCAN+rVV10, in which the Hf atom has 5 F and 1 O as neighbours. An O and an F beside that atom have traded sites. The whole face can rebuild to a lower form. Its own record lists a doubt.", "r²SCAN+rVV10": -0.01, "HSE06-D3(BJ)": -0.04, "rev-vdW-DF2": -0.02, "RPBE": 0.05, "ωB97M-V": -0.02}], "agreement": {"margin": 0.03, "all methods but RPBE": {"on_each_member's_sign": {"agree": 3, "disagree": 0, "too_close_to_tell": 1}, "on_each_pair's_order": {"agree": 5, "disagree": 0, "too_close_to_tell": 1}}, "all methods": {"on_each_member's_sign": {"agree": 3, "disagree": 1}, "on_each_pair's_order": {"agree": 5, "disagree": 0, "too_close_to_tell": 1}}, "HSE06-D3(BJ) against r²SCAN+rVV10": {"on_each_member's_sign": {"agree": 3, "disagree": 0, "too_close_to_tell": 1}, "on_each_pair's_order": {"agree": 5, "disagree": 0, "too_close_to_tell": 1}, "mean_difference": -0.0175, "mean_absolute_difference_as_percent_of_the_mean_size": 5.7, "mean_absolute_difference_in_changes_between_members_as_percent_of_their_mean_size": 5.8}, "rev-vdW-DF2 against r²SCAN+rVV10": {"on_each_member's_sign": {"agree": 3, "disagree": 0, "too_close_to_tell": 1}, "on_each_pair's_order": {"agree": 5, "disagree": 0, "too_close_to_tell": 1}, "mean_difference": 0.0125, "mean_absolute_difference_as_percent_of_the_mean_size": 5.7, "mean_absolute_difference_in_changes_between_members_as_percent_of_their_mean_size": 11.0}, "ωB97M-V against r²SCAN+rVV10": {"on_each_member's_sign": {"agree": 3, "disagree": 0, "too_close_to_tell": 1}, "on_each_pair's_order": {"agree": 5, "disagree": 0, "too_close_to_tell": 1}, "mean_difference": -0.02, "mean_absolute_difference_as_percent_of_the_mean_size": 6.6, "mean_absolute_difference_in_changes_between_members_as_percent_of_their_mean_size": 3.9}, "RPBE against r²SCAN+rVV10": {"on_each_member's_sign": {"agree": 3, "disagree": 0, "too_close_to_tell": 1}, "on_each_pair's_order": {"agree": 5, "disagree": 0, "too_close_to_tell": 1}, "mean_difference": 0.2, "mean_absolute_difference_as_percent_of_the_mean_size": 65.6, "mean_absolute_difference_in_changes_between_members_as_percent_of_their_mean_size": 53.2}}}, {"quantity": "the energy of the whole removal from this site by that reagent, in eV", "methods_and_checks": ["A model of a step in thermal atomic layer etching. Materials and reagents are varied systematically, so this pair needn't be a known or workable etch. Each value is the energy of its equation's right side less the left, so a large positive one is a very unfavourable step. What isn't in square brackets is a gas. Each gas is the one written molecule, though some would condense or form dimers, as those of Al and Ga do strongly. Plane-wave PAW DFT, with no zero-point terms. Learned potentials proposed the structures, r²SCAN+rVV10 converged them, and any other method is a single point on those. RPBE has no dispersion term, so can put a state that dispersion binds, as it does a large adsorbed molecule, far too high. This sort missed our check against the temperatures at which chlorosilanes and TiCl₄ begin to etch fluoride powders, which tests only an order. Over 17 cases, the energy of an atom's whole removal from one flat face in r²SCAN+rVV10 put 28 of 38 like pairs (74%) in the measured order, where the mark was 75% and chance gives 50%. Those cases rest on seven slabs, and no other ligand or sort of surface was tested. With two or more ligands on the atom, one search alone can miss a far lower form. "], "members": [{"member": "1", "note": "[surface] + Si(CH₃)₃(OCH₃) → [vacancy] + HfF₃(OCH₃) + SiF(CH₃)₃. It starts from a rebuilt surface, 0.21 eV below the prepared one in r²SCAN+rVV10, in which the Hf atom has 5 F and 1 O as neighbours. An O and an F beside that atom have traded sites. Around the vacancy, 1 of the surface's own O has changed site. That state's energy includes this, on which the methods can differ much. The whole face can rebuild to a lower form. Its own record lists a doubt.", "r²SCAN+rVV10": 4.35, "HSE06-D3(BJ)": 4.07, "rev-vdW-DF2": 3.46, "RPBE": 1.77, "ωB97M-V": 4.48}, {"member": "2", "note": "[surface] + 2 Si(CH₃)₃(OCH₃) → [vacancy] + HfF₂(OCH₃)₂ + 2 SiF(CH₃)₃. It starts from a rebuilt surface, 0.21 eV below the prepared one in r²SCAN+rVV10, in which the Hf atom has 5 F and 1 O as neighbours. An O and an F beside that atom have traded sites. Around the vacancy, 1 of the surface's own O has changed site. That state's energy includes this, on which the methods can differ much. The whole face can rebuild to a lower form. Its own record lists a doubt.", "r²SCAN+rVV10": 4.24, "HSE06-D3(BJ)": 3.96, "rev-vdW-DF2": 3.38, "RPBE": 1.65, "ωB97M-V": 4.38}, {"member": "3", "note": "[surface] + 3 Si(CH₃)₃(OCH₃) → [vacancy] + HfF(OCH₃)₃ + 3 SiF(CH₃)₃. It starts from a rebuilt surface, 0.21 eV below the prepared one in r²SCAN+rVV10, in which the Hf atom has 5 F and 1 O as neighbours. An O and an F beside that atom have traded sites. Around the vacancy, 1 of the surface's own O has changed site. That state's energy includes this, on which the methods can differ much. The whole face can rebuild to a lower form. Its own record lists a doubt.", "r²SCAN+rVV10": 4.2, "HSE06-D3(BJ)": 3.92, "rev-vdW-DF2": 3.36, "RPBE": 1.6, "ωB97M-V": 4.35}, {"member": "4", "note": "[surface] + 4 Si(CH₃)₃(OCH₃) → [vacancy] + Hf(OCH₃)₄ + 4 SiF(CH₃)₃. It starts from a rebuilt surface, 0.21 eV below the prepared one in r²SCAN+rVV10, in which the Hf atom has 5 F and 1 O as neighbours. An O and an F beside that atom have traded sites. Around the vacancy, 1 of the surface's own O has changed site. That state's energy includes this, on which the methods can differ much. The whole face can rebuild to a lower form. Its own record lists a doubt.", "r²SCAN+rVV10": 4.23, "HSE06-D3(BJ)": 3.94, "rev-vdW-DF2": 3.4, "RPBE": 1.61, "ωB97M-V": 4.38}], "agreement": {"margin": 0.03, "all methods but RPBE": {"on_each_member's_sign": {"agree": 4, "disagree": 0}, "on_each_pair's_order": {"agree": 3, "disagree": 0, "too_close_to_tell": 3}}, "all methods": {"on_each_member's_sign": {"agree": 4, "disagree": 0}, "on_each_pair's_order": {"agree": 3, "disagree": 0, "too_close_to_tell": 3}}, "HSE06-D3(BJ) against r²SCAN+rVV10": {"on_each_member's_sign": {"agree": 4, "disagree": 0}, "on_each_pair's_order": {"agree": 4, "disagree": 0, "too_close_to_tell": 2}, "mean_difference": -0.283, "mean_absolute_difference_as_percent_of_the_mean_size": 6.6, "mean_absolute_difference_in_changes_between_members_as_percent_of_their_mean_size": 6.5}, "rev-vdW-DF2 against r²SCAN+rVV10": {"on_each_member's_sign": {"agree": 4, "disagree": 0}, "on_each_pair's_order": {"agree": 3, "disagree": 0, "too_close_to_tell": 3}, "mean_difference": -0.855, "mean_absolute_difference_as_percent_of_the_mean_size": 20.1, "mean_absolute_difference_in_changes_between_members_as_percent_of_their_mean_size": 43.5}, "ωB97M-V against r²SCAN+rVV10": {"on_each_member's_sign": {"agree": 4, "disagree": 0}, "on_each_pair's_order": {"agree": 3, "disagree": 0, "too_close_to_tell": 3}, "mean_difference": 0.142, "mean_absolute_difference_as_percent_of_the_mean_size": 3.3, "mean_absolute_difference_in_changes_between_members_as_percent_of_their_mean_size": 15.2}, "RPBE against r²SCAN+rVV10": {"on_each_member's_sign": {"agree": 4, "disagree": 0}, "on_each_pair's_order": {"agree": 4, "disagree": 0, "too_close_to_tell": 2}, "mean_difference": -2.6, "mean_absolute_difference_as_percent_of_the_mean_size": 61.0, "mean_absolute_difference_in_changes_between_members_as_percent_of_their_mean_size": 28.3}}}]}